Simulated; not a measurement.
{"fragment": "IrF6", "formula": "IrF6", "covered_by": "CH3*, 7 in the cell, or 6.8 a nm²", "face": "IrAl(110)", "about": "Part of a network of reactions for the thermal atomic layer deposition of IrAl on itself. The slab was cut from the crystal at rev-vdW-DF2's lattice (a = 3.006 Å), and is 6.5 Å thick, with its lowest 50% of atoms held and Al and Ir outermost. In rev-vdW-DF2 it had the lowest surface energy, by only 1 to 3%, of 8 endings of 5 low-index faces that aren't polar, each in its smallest cell, at chemical potentials midway between those of the film's equilibria with its two neighbouring solids. In rev-vdW-DF2's tests of this slab with Cl, CO and an adatom, a finer k-mesh than the energies' moved an energy of adsorption by up to 0.04 eV (2.2%), a wider cell (where the site was the same) by 0.02 eV (1.0%), and more held layers by 0.08 eV (4.1%), where the percentages are of those energies' mean size.", "method": "Plane-wave PAW DFT in our DFT code. rev-vdW-DF2 made the structures and vibrations, from starts that learned potentials proposed, and r²SCAN+rVV10, optB88-vdW and RPBE are single points on those structures. optB88-vdW is close kin to rev-vdW-DF2, so their agreement shows little. RPBE has no dispersion, so it binds large fragments too weakly, to the slab and to each other. A star marks what is adsorbed. Energies are electronic, with no zero-point energy unless they say so. PET-MAD ran with D3 dispersion. The slab is Al32Ir32, with its lowest 32 atoms held, in a cell of 1.02 nm² by 25 Å, with a dipole correction. Its k-mesh is 2×2 shifted for structures and 3×3 for energies, which are extrapolated from a Gaussian smearing of 0.2 eV. Each energy had a search for lower electronic states. rev-vdW-DF2's also tested for a magnet, and the other methods have spin only where it found one. In a bond or a structure the slab's atoms are marked (s) and the layer's (l), and z is from the slab's highest atom under the layer alone. Atoms count as bonded within 1.22 times the sum of their covalent radii plus 0.1 Å, and hollows of different stacking aren't told apart. Wavenumbers are with the slab held still, so by the reduced mass the stretch of a bond to one of its atoms is too low, by up to about half where that atom is much the lighter. The layer is held still too, so the stretch of a heavy atom's bond to one of its light atoms can be several times too low. The layer's copies are spectators, and whatever the equation names is added to them. Every structure has that same count, which stay whole on the slab but are arranged anew, and its energy is taken against the layer alone, as its own search arranged it, which needn't be the lowest way. What is added can squeeze the spectators into the rest of a small cell, which can cost more than on a wide face at this coverage. Only a metal atom that is added, bare or in a complex, may bond to spectators, and not if one of its ligands is their like. Any other bond to one counts as another species, and so as another step. Whether such a layer would form, or last at a process's temperature, isn't tested here.", "the_layer_alone_in_rev-vdW-DF2": {"copies_by_their_bonds": {"C to 1 Ir": 7}}, "known_errors": ["Against 9 binding energies of H, O and small molecules on Ru, Rh and Ir, derived from measurements, the mean absolute error was 0.33 eV (29% of the mean size) in rev-vdW-DF2, 0.49 (43%) in r²SCAN+rVV10, 0.33 (29%) in optB88-vdW and 0.29 (25%) in RPBE. In rev-vdW-DF2, all of them were too strong. RPBE's error is mostly that of NH₃ and two alkanes, which it binds too weakly or not at all. In rev-vdW-DF2, 7 differences between them of over 0.2 eV (0.61 on average) were 25% off, and 100% had the right sign. So rev-vdW-DF2 missed our pass mark (0.2 eV and 25%, with differences under 50% off and 85% right in sign). Trends between faces are barely tested. No measured case had a halogen, a precursor or a large ligand, or was on Mo or a compound.", "In all 26 whole reactions that were checked against tabulated enthalpies (of metal halides, carbonyls and RuO₄), all four methods put the way from the gaseous precursor to the film too far uphill, by a mean 1.6 to 1.9 eV a molecule (47% to 57% of the mean size). Their spread doesn't show this error, and how it's shared among the steps is unknown.", "That check is of clean faces. Among spectators only two values were checked, water's binding among O on Ru and CO's barrier to burning among O on Rh (with 0.44 of a layer, against the measured 0.5), and the mean absolute error was 0.18 eV (20% of the mean size) in rev-vdW-DF2, 0.33 (37%) in r²SCAN+rVV10, 0.18 (21%) in optB88-vdW and 0.27 (30%) in RPBE. These are too few for a pass.", "A lower arrangement may exist. A fragment that is no step's reactant has seldom had such a start.", "Of 161 random states and tops on covered faces, a search twice as long from another seed found one lower by over 0.1 eV for 29 (18%), by 1.12 eV at most, and only a higher one for 25. It found one for 1 of the 2 that had none.", "In 14 random cases with no spin in the narrower cells, VASP's r²SCAN+rVV10 gave the saddles' heights over their two ends within 0.008 eV of this program's on average (1.0% of their mean size), and 0.04 eV at worst."], "search": "The learned potential PET-MAD relaxed 56 starts, and then 48 changes to the lowest. The starts brought the free molecule down onto the layer or into a hole in it, or took its poses from the clean face, so a lower form may lie behind a barrier. Another learned potential relaxed the lowest again. DFT relaxed 5 of the proposed structures.", "reaction": "IrF6(g) → IrF6*", "its_energy_eV": {"covered": {"rev-vdW-DF2": -3.82, "r²SCAN+rVV10": -4.3, "optB88-vdW": -4.13, "RPBE": -1.53, "range": "2.77 eV, 80% of their mean size (0.48 eV without RPBE)", "signs": "agree"}, "clean": {"rev-vdW-DF2": -4.2, "r²SCAN+rVV10": -4.55, "optB88-vdW": -4.7, "RPBE": -2.59}}, "rise_from_the_clean_face_eV": {"rev-vdW-DF2": 0.38, "r²SCAN+rVV10": 0.25, "optB88-vdW": 0.57, "RPBE": 1.06, "range": "0.81 eV, 143% of their mean size (0.32 eV without RPBE)", "signs": "agree"}, "entrance": "PET-MAD pressed the molecule through the layer onto the slab and lifted it off in several ways, and DFT relaxed only the highest point of the lowest one or two, with the height of its centre held and springs that keep its bonds from stretching far, which can raise it. A point whose layer then moved by over 0.8 Å is passed over, so the easiest way in may be lower. It lay 3.9 Å from the slab, and at -1.43 eV against the free molecule in rev-vdW-DF2. So no clear barrier over the gas was seen, but the potential may hide one further in. In rev-vdW-DF2 it takes 0.5 eV/Å to hold it there, so it's on a steep slope, and the top lies elsewhere. The layer moved by up to 0.4 Å in that relaxation, so a point further in may lie higher.", "in_rev-vdW-DF2": {"bonded": "Ir to 1 Ir; F to 1 Al (×3)", "bonded_on_the_clean_face": "Ir to 1 Al and 1 Ir; F to 1 Al (×3); F to 1 Al and 1 Ir", "bonds_to_the_slab_Å": {"Ir1–Ir(s)": [2.97], "F2–Al(s)": [1.8], "F3–Al(s)": [1.83], "F5–Al(s)": [1.79]}, "own_bonds_Å": {"Ir1–F2": 2.12, "Ir1–F3": 2.33, "Ir1–F4": 1.89, "Ir1–F5": 2.19, "Ir1–F6": 1.9, "Ir1–F7": 1.91}, "bader_charge_e": -2.31, "bader_charges_e": {"Ir1": 1.69, "F2": -0.8, "F3": -0.82, "F4": -0.5, "F5": -0.8, "F6": -0.53, "F7": -0.55}, "work_function_eV": {"the_layer_alone": 4.67, "with_it": 6.26}, "to_the_nearest_spectators_Å": ["F3–H(l) 2.08", "F7–H(l) 2.17", "F2–H(l) 2.25"], "structure_Å": "Ir1 0.00 0.00 2.76; F2 -0.22 1.98 2.03; F3 1.96 -0.92 1.89; F4 -1.28 0.72 3.95; F5 -1.96 -0.68 2.06; F6 1.43 0.70 3.79; F7 0.15 -1.65 3.71; Ir(s) 0.15 -0.36 -0.18; Al(s) -0.66 2.08 0.29; Al(s) 2.74 -0.46 0.31; Al(s) -2.42 -0.41 0.35; H(l) 2.97 0.85 2.28; H(l) 0.31 -3.05 2.05; H(l) -0.78 4.10 2.53"}, "doubts": ["Some of these results are doubtful; see the notes after them."], "notes_on_the_results": {"doubts": ["In rev-vdW-DF2 1 of 5 starts of IrF6* didn't stay as they were. The lowest of those became IrF5* + F*, 0.61 eV above the given state, which may be short-lived.", "IrF6* on the clean face moves an atom of the slab by 1.48 Å, so it doesn't simply lie on the face as that was cut.", "In rev-vdW-DF2 1 of 2 starts of IrF6* on the clean face didn't stay as they were. The lowest of those became IrF5* + F*, 1.64 eV below the given state, which may be short-lived.", "On PET-MAD 62 of 112 starts of IrF6* on the clean face broke up, so it may split as it lands. Its state is only the lowest that stayed whole."]}, "run_times": ["a search for a fragment's layers with the learned potential PET-MAD (120 atoms): 3,620 s on 16 vCPUs (AMD EPYC).", "anneals by molecular dynamics, and relaxations with a learned potential, and not DFT (92 atoms): 119 s on one shared H100.", "relaxations with a learned potential, and not DFT, 2 runs (92 to 99 atoms): 2 to 3 s each on one shared H100.", "rev-vdW-DF2 relaxation of a slab in our DFT code, 10 runs (92 to 99 atoms): 82 to 448 s each on 16 vCPUs (AMD EPYC, Intel Xeon).", "rev-vdW-DF2 single point on a slab in our DFT code, with a search for lower electronic states, 7 runs (92 to 99 atoms): 19 to 584 s each on 16 vCPUs (AMD EPYC, Intel Xeon).", "a search for a fragment's poses with the learned potential PET-MAD (71 atoms): 830 s on 16 vCPUs (AMD EPYC).", "a search for a fragment's poses among spectators with the learned potential PET-MAD (99 atoms): 980 s on 16 vCPUs (AMD EPYC).", "r²SCAN+rVV10 single point on a slab in our DFT code, with a search for lower electronic states, 4 runs (92 to 99 atoms): 118 to 482 s each on 16 vCPUs (AMD EPYC, Intel Xeon).", "optB88-vdW single point on a slab in our DFT code, with a search for lower electronic states, 4 runs (92 to 99 atoms): 49 to 201 s each on 16 vCPUs (AMD EPYC, Intel Xeon).", "RPBE single point on a slab in our DFT code, with a search for lower electronic states, 4 runs (92 to 99 atoms): 27 to 141 s each on 16 vCPUs (AMD EPYC, Intel Xeon).", "rev-vdW-DF2 force constants of an adsorbate by finite differences in our DFT code, 2 runs (99 atoms): 389 to 401 s each on 16 vCPUs (Intel Xeon).", "rev-vdW-DF2 relaxation with a molecule's height held in our DFT code, with the learned potential PET-MAD choosing the steps, 2 runs (99 atoms): 216 to 377 s each on 16 vCPUs (AMD EPYC, Intel Xeon)."]}